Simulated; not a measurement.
{"formula": "MgFeP", "space_group": "Pnma", "property": "Bader charges", "method": {"name": "r²SCAN, with Bader's analysis of the density", "program": "our DFT code", "known_error": "In our tests on over 100 crystals, our DFT code's and VASP's mean charges of an element differed by 0.01 e in the median, and by about 0.3 e at most, in perchlorates, where our DFT code's match a calculation with all the electrons."}, "notes": ["A Bader charge is not an oxidation state: in a salt it's usually smaller, and in an alloy it also counts how the atoms share the space.", "Our own script averages the atoms' charges, and gives any maximum of the density on a bond between two like atoms of a non-metal or metalloid to those atoms.", "Electrons between the atoms, as in an electride, count as an atom's unless the density has a maximum there.", "The remaining notes are on the crystal's structure and ground state.", "r²SCAN puts the magnetic metals Cr, Fe and Co too low in energy beside many of their compounds, so one that has been made can seem unstable, most of all where that element is among its competing phases.", "r²SCAN can give a metal moments that are too large, or that the real one lacks, and can choose the wrong order."], "caution": "The crystal's structure or ground state is in some doubt; see the notes after the results.", "values": {"mean_charges_e": {"Mg": 1.64, "Fe": 0.2, "P": -1.84}, "mean_basin_volumes_Å3": {"Mg": 5.5, "Fe": 13.2, "P": 24.2}}, "structure": {"cell": {"a": 6.497, "b": 3.694, "c": 7.144}, "sites": [["Mg", "4c", 0.0343, 0.25, 0.1736], ["Fe", "4c", 0.1172, 0.25, 0.5554], ["P", "4c", 0.2586, 0.25, 0.8693]], "relaxed_in": "r²SCAN", "starting_structure": "a calculated one from the Open Quantum Materials Database"}, "ground_state": {"method": "r²SCAN", "program": "our DFT code", "energy_above_hull_meV_per_atom": 103, "magnetic_order": "antiferromagnetic"}, "notes_on_the_results": {"notes": ["The remaining notes are on the crystal's structure and ground state.", "Another structure of this formula, one from OQMD in space group P4/nmm, lies 56 meV per atom below the crystal."]}, "run_times": {"this_property": ["Our DFT code, r²SCAN single point with Bader charges (12 atoms, 500 k-points, spin-polarised): 57 s on 16 vCPUs (Intel Xeon)."]}}